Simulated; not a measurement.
{"formula": "MgInGa", "space_group": "F-43m", "property": "relaxed structure and formation energy", "method": {"name": "r²SCAN", "program": "dft", "known_error": "On alloys and other crystals with few anions or none in our tests, it missed measured formation enthalpies by 0.05 eV per atom and volumes by 1.5% on average. Its competing phases and elements may have used any of our builds. Put on one zero, their energies agreed within 0.13 meV per atom in nine of ten, but about one magnetic run in fifty ended in another state."}, "notes": ["A learned potential took the relaxation's first steps, and DFT finished it. No distortion of lower symmetry was looked for, except any that an order of spins or orbitals brings, so the crystal may be unstable against one.", "The hull is built from a list of measured and predicted phases of these elements, in the same method. Most of those were relaxed by a learned potential and then loosely by DFT, which in a few left the potential's cell as it was.", "The states at the Fermi level are averaged over about 0.1 eV.", "The formation energy is relative to hcp Mg, tetragonal In and α-Ga.", "Our list of phases has no other structure of this formula, so none was compared."], "values": {"formation_energy_eV_per_atom": -0.144, "energy_above_hull_meV_per_atom": 0, "cohesive_energy_eV_per_atom": 2.46, "band_gap_eV": 0.0, "states_at_fermi_level_per_eV_per_atom": 0.2, "unenhanced_sommerfeld_coefficient_mJ_per_K2_per_mol_of_atoms": 0.47, "density_g_per_cm3": 5.12, "volume_Å3_per_atom": 22.57, "magnetic_order": "none", "dimensions_of_bonding": 3, "is_polar": false, "nearest_neighbours_Å": {"In–Ga": 2.8, "Mg–Ga": 2.8}, "neighbours": {"Mg": "4 Ga at 2.80 Å and 6 In at 3.23 Å", "In": "4 Ga at 2.80 Å and 6 Mg at 3.23 Å", "Ga": "4 Mg at 2.80 Å and 4 In at 2.80 Å"}, "lowest_mixture_of_other_formulas": [{"formula": "Mg2In5", "space_group": "P4/mbm", "share_of_atoms": 0.467, "formation_energy_eV_per_atom": -0.096, "structure_is_by_analogy": true}, {"formula": "MgGa2", "space_group": "P6_3/mmc", "share_of_atoms": 0.4, "formation_energy_eV_per_atom": -0.149, "structure_is_from": "the Materials Project"}, {"formula": "MgGa", "space_group": "Cmcm", "share_of_atoms": 0.133, "formation_energy_eV_per_atom": -0.173, "structure_is_by_analogy": true}], "energy_above_that_mixture_meV_per_atom": -17}, "structure": {"cell": {"a": 6.47}, "sites": [["Mg", "4a", 0, 0, 0], ["In", "4b", 0.5, 0.5, 0.5], ["Ga", "4c", 0.25, 0.25, 0.25]], "relaxed_in": "r²SCAN", "before_relaxation": {"source": "a calculated one from the Alexandria database", "space_group": "F-43m", "cell": {"a": 6.544}, "sites": [["Mg", "4a", 0, 0, 0], ["In", "4b", 0.5, 0.5, 0.5], ["Ga", "4c", 0.25, 0.25, 0.25]]}}, "notes_on_the_results": {"notes": ["The relaxed crystal is itself among the listed phases, one from Alexandria.", "No moments survive from a start with parallel spins.", "Its electrons could fill whole bands, but these overlap the next by at least 1.58 eV."]}, "run_times": {"relaxation_and_ground_state": ["The learned potential PET-MAD, first guess at the structure, which DFT may not use (3 atoms): 10 s on 4 vCPUs (Intel Xeon).", "r²SCAN single point, 3 runs (3 atoms): from 4 s (8×8×8 k-mesh, light settings) to 7 s (8×8×8 k-mesh, spin-polarised, light settings) on 4 vCPUs (AMD EPYC), summing to 17 s.", "r²SCAN relaxation, 2 runs (3 atoms): 7 s (8×8×8 k-mesh, 2 steps) and 17 s (15×15×15 k-mesh, 5 steps) on 4 vCPUs (AMD EPYC).", "r²SCAN single point with band energies (3 atoms, 9×9×9 k-mesh, bands at 108 k-points): 8 s on 4 vCPUs (AMD EPYC).", "Together these used 3.9 vCPU-minutes."]}}